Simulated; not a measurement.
{"formula": "RbTiCl4", "space_group": "C2/c", "property": "effective masses", "method": {"name": "r²SCAN+U+rVV10 without spin–orbit coupling or phonons, as the bare bands' conductivity masses, averaged over each edge's carriers at 300 K", "program": "The DFT code and BoltzTraP2 26.3.1"}, "notes": ["A carrier's mass is the harmonic mean over directions.", "The distance to the next band is the least at one k-point, among the states within 0.1 eV of the edge.", "A density-of-states mass is that of one band with both spins which would hold as many carriers.", "The moments are held in their order, which a real crystal may have lost at 300 K. Another order, even of nearly the same energy, can halve or double a heavy mass.", "These masses can depend strongly on the U, and with the same U two codes differed by a quarter in one of our tests. Real carriers in such a crystal may hop as small polarons, which are left out.", "Coordinates of k are in the reciprocal axes of the conventional cell.", "The remaining notes are on the crystal's structure and ground state.", "In our tests on five chlorides and bromides, the gap in r²SCAN with a U was up to 1.5 eV too narrow.", "r²SCAN+U+rVV10 can choose the wrong magnetic order, or give one to a crystal that really has none.", "A U can give moments to a compound with one d electron that really has none, as it does the metal SrVO₃, and VO₂, whose ions really pair."], "caution": "Some of these results are doubtful; see the notes after them.", "values": {"electron_mass_mₑ": 5.3, "electron_masses_by_direction_mₑ": {"at 2° from c": 2.2, "along b": 13, "at 2° from the normal to the bc plane": 24}, "electron_density_of_states_mass_mₑ": 3.5, "effective_density_of_conduction_states_at_300_K_per_cm3": 1.7e+20, "conduction_bottom_at": "Γ", "distance_to_the_next_conduction_band_of_its_spin_eV": 0.06, "distance_to_the_conduction_bottom_of_the_other_spin_eV": 0.66, "hole_mass_mₑ": 3.8, "hole_masses_by_direction_mₑ": {"at 7° from c": 1.7, "along b": 9.4, "at 7° from the normal to the bc plane": 10}, "hole_density_of_states_mass_mₑ": 2.6, "effective_density_of_valence_states_at_300_K_per_cm3": 1e+20, "valence_top_at": "zone-boundary point k = (0, 1, 0)", "distance_to_the_next_valence_band_of_its_spin_eV": 0.02, "distance_to_the_valence_top_of_the_other_spin_eV": 1.5}, "structure": {"cell": {"a": 9.697, "b": 13.61, "c": 6.311, "beta": 121.08}, "sites": [["Rb", "4e", 0, 0.1642, 0.25], ["Ti", "4e", 0, 0.5714, 0.25], ["Cl", "8f", 0.1676, 0.4397, 0.2105], ["Cl", "8f", 0.167, 0.3115, 0.724]], "relaxed_in": "r²SCAN+U+rVV10 (U = 1.4 eV on Ti)", "starting_structure": "a calculated one from the Alexandria database"}, "ground_state": {"method": "r²SCAN+U+rVV10", "program": "dft", "energy_above_hull_meV_per_atom": 59, "magnetic_order": "ferromagnetic", "kind_of_order_is_decided_in_this_method": false}, "notes_on_the_results": {"notes": ["HSE06 puts the conduction bottom at zone-boundary point k = (1, 0, −0.5), so the electrons' masses may differ from these.", "HSE06 puts the valence top at zone-boundary point k = (0.5, 0.5, −0.5), so the holes' masses may differ from these.", "The gap of these bands, 1.52 eV, is well under HSE06's, 2.69, but HSE06 can overstate the gaps of such compounds, so either may be the nearer.", "The remaining notes are on the crystal's structure and ground state.", "The crystal's relaxation moved far from the starting structure.", "The magnetic order is undecided, since the lowest states are too close to rank with confidence.", "The gap depends on the order: in r²SCAN+U+rVV10 and on the same k-points, another state, with opposed spins and no net moment, has a gap that is 0.06 eV wider."], "on_the_method": {"known_error": "We have no test on magnets or on bands as narrow as its electrons' and holes', whose masses depend strongly on the functional and the U, and whose real carriers often hop as small polarons."}}, "run_times": {"this_property": ["r²SCAN+U+rVV10 single point with band energies, 5 runs (12 atoms, 128 k-points, spin-polarised): from 21 s (bands at 26 k-points) to 58 s (bands at 320 k-points) on 16 vCPUs (Intel Xeon), summing to 3.1 min.", "BoltzTraP2, band interpolation and Boltzmann transport (12 atoms, 6 bands, 310 irreducible k-points): 4 s on 4 vCPUs (AMD EPYC).", "Together these used 50 vCPU-minutes."]}}